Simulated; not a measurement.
{"formula": "PbCrO4", "space_group": "P2_1/c", "property": "the elastic constants, and the bulk, shear and Young's moduli", "method": {"name": "small strains, starting from the crystal as relaxed in revPBE", "program": "our DFT code", "run_in": "revPBE", "as_run": ["Our DFT code strained the relaxed crystal, in revPBE."], "by_quantity": ["bulk modulus: revPBE, Hill's mean"], "in_general": "The cell is strained slightly along each independent direction, its atoms are relaxed, and the elastic constants are read from the stresses, in the ground state's own method and magnetic order. The moduli are Hill's means for a dense polycrystal at 0 K. They say how a perfect crystal gives at first, and nothing of when it yields or breaks. Our DFT code, VASP or ABINIT gives the forces and stresses, and our own scripts fit the constants to them. Outside our DFT code they also relax the atoms, and they correct VASP's stress for its cutoff."}, "notes": ["Our DFT code strained the relaxed crystal, in revPBE."], "caution": "Some of these results are doubtful; see the notes after them.", "structure": {"cell": {"a": 7.065, "b": 8.29, "c": 8.802, "beta": 126.76}, "sites": [["Pb", "4e", 0.1915, 0.1037, 0.2779], ["Cr", "4e", 0.3147, 0.6788, 0.1988], ["O", "4e", 0.1588, 0.6486, 0.6142], ["O", "4e", 0.1779, 0.5533, 0.2489], ["O", "4e", 0.342, 0.5961, 0.038], ["O", "4e", 0.4146, 0.216, 0.1139]], "relaxed_in": "revPBE", "starting_structure": "a measured one from the Crystallography Open Database"}, "values": {"bulk_modulus_in_GPa": 19, "shear_modulus_in_GPa": 12, "Young's_modulus_in_GPa": 29}, "notes_on_the_results": {"notes": ["Elastic constants in GPa (atoms relaxed under strains of about 1%, x along a and y in the plane of a and b): C₁₁ = 70.5, C₁₂ = 5.5, C₁₃ = 16.9, C₂₂ = 17.2, C₂₃ = 14.7, C₃₃ = 37.0, C₄₄ = 14.3, C₅₅ = 11.8, C₆₆ = 14.7, C₁₅ = 0.5, C₂₅ = −1.8, C₃₅ = −5.7, C₄₆ = −5.9.", "A polycrystal, by Hill's mean: bulk modulus 18.6 GPa, shear modulus 11.8 GPa, Young's modulus 29.2 GPa, Poisson's ratio 0.24. The crystal is so anisotropic that the mean is only a rough guide, since Reuss's and Voigt's bounds put the bulk modulus between 15.2 and 22.1 GPa and the shear modulus between 9.6 and 14.0 GPa."]}, "run_times": {"this_calculation": ["Our DFT code, revPBE relaxation in a fixed cell for the elastic constants, 9 runs (24 atoms, 48 k-points): from 4 s (1 step) to 52 s (8 steps) on 16 vCPUs (AMD EPYC), summing to 4.7 min."]}}